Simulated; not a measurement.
{"defect": "a vacancy of O", "place": "3.6 Å from the electrode's outer plane at interface 2, in the amorphous Al₂O₃", "stack": "amorphous Al₂O₃ between W(110) electrodes with 6.2 more O per nm²", "series": ["A vacancy of O, in a stack of amorphous Al₂O₃ between W(110) electrodes with 6.2 more O per nm², by its depth"], "model": "The clean cell has 259 atoms and an area of 114 Å², with sides of 10.4 and 11.0 Å. It repeats the electrode and the oxide with no vacuum, so it's a shorted capacitor with two interfaces, whose outer planes of metal are 19.1 Å apart. The electrode is 5 atomic planes of bcc W(110). It has r²SCAN's lattice. The oxide has 7 O atoms beyond its formula for each interface. So thin a glass lies partly in layers along the electrodes. The learned potential PET-MAD melted the oxide and cooled it over 19 ps to its bulk's density, with springs that kept the electrode whole and the layers from mixing. r²SCAN took the lowest of 3 such stacks, tried 14 local disturbances on it (none of the last round lowered it by over 0.06 eV), and relaxed its atoms and period. It is one model, and a real interface has many structures. A barrier comes from a straight line through the oxide's inner potentials, extended towards the metal, though in a glass they can bend. ", "method": "Plane-wave PAW DFT, with waves that fade out about a cutoff of 510 eV and end at 561, a shifted 2×2×1 k-mesh and 0.2 eV of Gaussian smearing, extrapolated to none. The meta-GGA r²SCAN and the screened hybrid HSE06 each relaxed all the atoms, and the meta-GGA LAK is a single point on r²SCAN's structures. Each functional's last run had a search for lower electronic states, and a free spin unless a note says otherwise. A hybrid gives the oxide the widest gap of these, and is the least suited to the metal. The learned potential PET-MAD relaxed 18 starts at this site. r²SCAN relaxed 4 of the resulting forms and the unrelaxed site, and then the lowest with its ions moved as for a higher and a lower charge. HSE06 began from r²SCAN's lowest, from any near rival of another charge, from the unrelaxed site, and with those moves if a level lay near the Fermi level. Before r²SCAN's lowest form was chosen, another learned potential relaxed 64 distortions of the best so far, which gave no new form to try. The lattice is the clean stack's. Every formation energy includes r²SCAN's step to a 4×4×1 mesh, which is +0.00 eV. The oxide's band edges are its bulk's in the same functional, lined up by the potential at its inner atoms. A glass's lie in the tails of its bands. The cell is neutral, so any charge on the defect comes from the electrodes, whose Fermi level sets it. Every value is for this cell's 8.8 × 10¹³ defects per cm², with no correction to a lone defect. Inside the oxide that density favours smaller charges, lowers a positive defect's levels and raises a negative one's. No value has vibrations or temperature.", "known_errors": "Against 10 measured barriers for electrons, in stacks with stoichiometric interfaces, HSE06 was 1.34 eV off on average (42% of their size), mostly too low. That failed our check, as it did no better between like cases than predicting no change. Against 8 measured barriers for electrons, in stacks with oxidised interfaces, HSE06 was 0.80 eV off on average (25% of their size), mostly too low. That failed our check, as it did no better between like cases than predicting no change. A defect's shift of the barrier had the measured sign in 9 of 9 cases in HSE06, as a median over sites, though 7 of those medians were under 0.1 eV. No formation energy or size of a shift was checked. Where this model's barriers differ from a real gate's, a defect inside the oxide can take another charge there, and its energy differs by about its charge times that. In r²SCAN, doubling the cell's area (at one k-point) lowered the formation energies of charged defects inside the oxide by 0.07 to 0.21 eV in HfO₂ (four cases, averaging 3.5% of their mean size) and by 0.4 to 0.5 eV in SiO₂ (three, 23%). It moved two in amorphous Al₂O₃ by −0.1 and +0.7 eV, the second of which had rebuilt the small cell's glass, and two at an interface by up to 0.06 eV. A harder search, from other random starts, agreed within 0.02 eV in 22 of 23 sampled cases, and lowered one O vacancy in a glass by 1.4 eV (23%). Both used only PET-MAD. Further starts from another learned potential lowered 5 of 50 cases by over 0.1 eV, by a median of 0.4 eV (19%) and up to 4.8, and the method says whether this case had those. No search annealed, so a lower form can still be missed, above all in a glass.", "notes": ["It's only metastable here: a relaxation in which the vacancy hopped or its surroundings rebonded gave a lower formation energy, of about 6.03 eV in r²SCAN.", "In LAK the program warned that some Bader basins are unstable, as they can be in a metal, so those atoms' charges are less sure."], "conventions": "A formation energy exchanges atoms with O₂ molecules. Edges and peaks count from the Fermi level, and the near atoms' places from the defect, with z rising through the oxide from interface 1 to 2. The barrier runs from the Fermi level to the oxide's conduction edge, and HSE06's is for its own relaxed stack. The bands' shift fades towards a far electrode because the two are shorted. The barrier's shift follows that of the bands back to the nearer interface, and a positive one raises the electrode's effective work function. A peak is one in the density of Kohn–Sham states on the oxide's atoms near the defect, between −5 and +2.8 eV, and isn't a charge transition level. An orbital of both spins that lay wholly on those atoms would count as two states. The energy of moving this site's O atom elsewhere is the vacancy's formation energy plus that of the O in its new place, in a separate cell with r²SCAN's structure, so the two don't interact. A negative scavenging energy means that the electrode's interior would take it. An O that is added at the interface often takes another's site and pushes that one along it or into the oxide, so its energy depends on this model's structure.", "the_site_in_the_clean_stack_in_r²SCAN": [{"atom": "O83", "bonds_angstrom": ["Al 1.79", "Al 1.84", "Al 1.87"], "bader_charge": -1.72}], "formation_energy_eV": {"HSE06": 6.6, "LAK": 6.92, "r²SCAN": 6.91}, "scavenging_energies_eV": {"between the electrode's inner atoms": {"HSE06": 7.36, "LAK": 7.7, "r²SCAN": 7.29}}, "moving_its_O_to_the_nearer_interface_eV": {"HSE06": 2.71, "LAK": 2.94, "r²SCAN": 2.81}, "shift_of_that_barrier_eV": {"HSE06": -0.13, "LAK": -0.1, "r²SCAN": -0.11}, "agreement_of_the_functionals": {"formation_energy": "the same sign in all, with a spread of 0.32 eV, or 5% of its mean size", "shift_of_the_barrier": "the same sign in all, with a spread of 0.03 eV, or 26% of its mean size"}, "relaxed_structure": {"HSE06": {"bonds_angstrom": {"Al205": {"O171": 1.83, "O232": 1.87, "O234": 1.94, "O256": 2.13}, "Al188": {"O254": 1.85, "O256": 1.86, "O179": 1.91, "W8": 3.17}, "Al217": {"O164": 1.84, "O155": 1.84, "O172": 1.9, "O85": 1.92}}, "distances_across_the_vacancy_angstrom": {"Al205–Al188": {"now": 2.71, "clean": 2.81}, "Al205–Al217": {"now": 3.21, "clean": 3.24}, "Al188–Al217": {"now": 3.54, "clean": 3.41}}, "largest_move_of_a_host_atom_angstrom": {"within 5 Å": 0.14, "beyond": 0.03}, "near_atoms_angstrom": {"Al205": [-1.5, -0.44, 0.54], "Al188": [1.07, -1.07, 1.11], "Al217": [0.34, 1.44, -1.28], "O164": [2.06, 0.82, -1.08], "O256": [-0.47, -2.01, 1.55], "O155": [-0.54, 2.62, -0.17], "O172": [-0.95, 0.67, -2.45], "O171": [-2.18, -1.93, -0.27], "O232": [-1.82, 0.1, 2.3], "O234": [-2.84, 0.86, 0.02], "O254": [2.71, -0.22, 1.26], "O145": [1.32, -1.0, -2.81], "O179": [2.15, -2.46, 0.36], "O259": [0.65, 2.4, 2.22], "Al130": [-2.19, 2.47, 0.5], "Al204": [3.04, 1.44, 0.44], "Al114": [-0.27, -0.66, -3.45], "W8": [-0.02, 0.62, 3.55], "O85": [0.7, 2.88, -2.5]}}, "r²SCAN": {"bonds_angstrom": {"Al205": {"O171": 1.83, "O232": 1.86, "O234": 1.93, "O256": 2.15}, "Al188": {"O254": 1.85, "O256": 1.86, "O179": 1.91, "W8": 3.18}, "Al217": {"O164": 1.84, "O155": 1.84, "O172": 1.9, "O85": 1.91}}, "distances_across_the_vacancy_angstrom": {"Al205–Al188": {"now": 2.72, "clean": 2.81}, "Al205–Al217": {"now": 3.19, "clean": 3.24}, "Al188–Al217": {"now": 3.52, "clean": 3.41}}, "largest_move_of_a_host_atom_angstrom": {"within 5 Å": 0.13, "beyond": 0.03}}}, "other_minima_without_the_electronic_search": {"HSE06": [{"eV_higher": 0.23, "spin_in_the_oxide_muB": 0.8}], "r²SCAN": [{"eV_higher": 0.11}, {"eV_higher": 0.24, "spin_in_the_oxide_muB": 0.8}]}, "electrons": {"HSE06": {"oxide_edges_nearest_the_defect_in_the_clean_stack_eV": {"valence": -3.96}, "those_edges_as_the_layer_of_defects_shifts_them_eV": {"valence": -4.01, "conduction": 1.43}, "peaks_that_it_adds_in_that_gap": [{"eV": -1.95, "state": "filled", "states_on_the_near_atoms": 0.9, "mostly_on": ["Al205", "Al188"]}], "bader_electrons_gained_by_the_electrode": 0.02, "bader_charges": {"Al205": 1.61, "Al188": 2.06, "Al217": 2.49}, "their_changes_from_the_clean_stack": {"Al205": -0.96, "Al188": -0.44, "Al217": -0.1}, "spin_on_the_near_atoms_muB": 0.0, "shift_of_the_oxide's_bands_eV_by_distance_from_that_interface": {"4 Å": -0.05, "7 Å": -0.08, "10 Å": -0.06, "13 Å": -0.04, "15 Å": -0.02}}, "LAK": {"oxide_edges_nearest_the_defect_in_the_clean_stack_eV": {"valence": -3.24}, "those_edges_as_the_layer_of_defects_shifts_them_eV": {"valence": -3.28, "conduction": 1.2}, "peaks_that_it_adds_in_that_gap": [{"eV": -1.74, "state": "filled", "states_on_the_near_atoms": 1.0, "mostly_on": ["Al205", "Al188"]}], "bader_electrons_gained_by_the_electrode": 0.02, "bader_charges": {"Al205": 1.57, "Al188": 2.08, "Al217": 2.51}, "their_changes_from_the_clean_stack": {"Al205": -1.02, "Al188": -0.44, "Al217": -0.1}, "spin_on_the_near_atoms_muB": 0.0, "shift_of_the_oxide's_bands_eV_by_distance_from_that_interface": {"4 Å": -0.04, "7 Å": -0.06, "10 Å": -0.05, "13 Å": -0.03, "15 Å": -0.02}}, "r²SCAN": {"oxide_edges_nearest_the_defect_in_the_clean_stack_eV": {"valence": -3.14}, "those_edges_as_the_layer_of_defects_shifts_them_eV": {"valence": -3.19, "conduction": 1.18}, "peaks_that_it_adds_in_that_gap": [{"eV": -1.39, "state": "filled", "states_on_the_near_atoms": 1.2, "mostly_on": ["Al205", "Al188", "Al217"]}], "bader_electrons_gained_by_the_electrode": 0.03, "bader_charges": {"Al205": 1.63, "Al188": 2.06, "Al217": 2.49}, "their_changes_from_the_clean_stack": {"Al205": -0.95, "Al188": -0.46, "Al217": -0.11}, "spin_on_the_near_atoms_muB": 0.0, "shift_of_the_oxide's_bands_eV_by_distance_from_that_interface": {"4 Å": -0.05, "7 Å": -0.07, "10 Å": -0.05, "13 Å": -0.04, "15 Å": -0.02}}}, "run_times": ["search of the defect's forms with the learned potential PET-MAD, 3 runs (258 to 260 atoms): 243 to 701 s each on 16 vCPUs (AMD EPYC).", "relaxation with r²SCAN, 17 runs (259 to 260 atoms): 66 to 421 s each on 16 vCPUs (AMD EPYC, Intel Xeon).", "single point with r²SCAN, 9 runs (258 to 260 atoms): 133 to 2,117 s each on 32 vCPUs (AMD EPYC, AMD EPYC 9755, Intel Xeon).", "relaxation with r²SCAN, 5 runs (258 atoms): 284 to 1,356 s each on 32 vCPUs (AMD EPYC, AMD EPYC 9755, Intel Xeon).", "relaxation with r²SCAN, 2 runs (258 atoms): 20 to 24 s each on one H100.", "relaxations with a learned potential, and not DFT, 3 runs (258 to 260 atoms): 9 to 14 s each on one shared H100.", "single point with HSE06, 4 runs (259 to 260 atoms): 111 to 151 s each on one H200.", "relaxation with HSE06 (259 atoms): 29 s on one H200.", "relaxation with HSE06, 4 runs (258 atoms): 803 to 1,755 s each on 60 vCPUs (AMD EPYC, Intel Xeon).", "single point with HSE06 (258 atoms): 5,906 s on 60 vCPUs (Intel Xeon).", "run in the DFT code that needed a larger machine (258 atoms): 6,027 s on 60 vCPUs (Intel Xeon).", "single point with HSE06 (258 atoms): 145 s on one H100.", "single point with LAK, 5 runs (258 to 260 atoms): 511 to 1,648 s each on 32 vCPUs (AMD EPYC, AMD EPYC 9755).", "survey of an interstitial's places with the learned potential PET-MAD, 2 runs (260 atoms): 118 to 129 s each on 16 vCPUs (AMD EPYC, Intel Xeon).", "single point with PBEsol, 3 runs (259 to 260 atoms): 203 to 451 s each on 32 vCPUs (AMD EPYC, Intel Xeon)."]}